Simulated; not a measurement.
{"material": "amorphous Hf₅₈Si₄₂ oxide", "family": "amorphous high-κ oxides", "design": {"base": "Hf", "second": "Si", "second_percent": 42, "third": null, "third_percent": 0, "fourth": null, "fourth_percent": 0, "nitrogen": 0}, "nominal_atomic_percent": {"Hf": 19.33, "O": 66.67, "Si": 14.0}, "method": "One cell of this glass, which learned potentials quenched from the melt and DFT then relaxed. One cell's values scatter about the glass's. Springs kept the hot anions from pairing. So fast a quench leaves more disorder than a real glass has, and the composition may really crystallise or unmix. VASP then calculated the cells in r²SCAN+rVV10 at one k-point, without spin. A cell counts as relaxed if no force is over 0.15 eV/Å. A learned potential proposes how the ions follow a strain or a field, and directions in which it slides are pinned. That can leave one cell's modulus a fifth too high. The moduli are Voigt's averages, an upper bound. Neighbours are counted within 1.32 times the cation's usual distance to its three nearest anions, and their means are over the cations. The mean bond length averages each kind of bond's median. The formation energy is from the elements' crystals and molecules, whose runs had their own cutoff and k-meshes, with no correction. The electrons' responses are plain r²SCAN's. The spectrum is of independent electrons on a finer mesh, with the empty bands raised by HSE06's shift. Tauc's line is fitted where α is 30,000 to 200,000 per cm, and no gap is given where it ends well below the cells' lowest transitions. The index is at 633 nm, from ε∞ in a finite field, with that spectrum's dispersion.", "check_against_measurements": {"summary": "Against measurements on dense films and bulk glasses of oxides and oxynitrides, this method's mean error, and its root-mean-square error in a change, were: density 1% low and 5% (45 cases); Young's modulus 18% low and 21% (29 cases); index 1% high and 3% (34 cases); dielectric constant κ 3% low and 37% (76 cases); Tauc gap 13% low and 23% (31 cases, and 1 with no value). Over amorphous materials of all sorts, they were 1% high and 2% for 50 bond lengths, and 1% high and 13% for 53 coordination numbers. No formation energy or thermal conductivity was compared.", "properties": {"density": {"bar": "met", "least_change_taken_as_resolved": "12%"}, "Young's modulus": {"bar": "missed, with an error in a change of 21% (23% among films), against a bar of 11% and 64% for predicting no change", "least_change_taken_as_resolved": "26%"}, "refractive index": {"bar": "missed, with an error in a change of 4.1% among films, against a bar of 3.5% and 19% for predicting no change", "least_change_taken_as_resolved": "7%"}, "dielectric constant κ": {"bar": "missed, with an error in a change of 37% (45% among films), against a bar of 15% and 90% for predicting no change", "least_change_taken_as_resolved": "57%"}, "Tauc gap": {"bar": "missed, with an error in a change of 23%, against a bar of 9% and 39% for predicting no change", "least_change_taken_as_resolved": "26%"}, "mean bond length": {"bar": "missed, with an error in a change of 2.7% among films, against a bar of 2% and 22% for predicting no change", "least_change_taken_as_resolved": "4%"}, "mean coordination number": {"bar": "missed, with an error in a change of 13% (15% among films), against a bar of 10% and 69% for predicting no change", "least_change_taken_as_resolved": "17%"}}}, "atoms_in_the_cell": {"Hf": 19, "O": 66, "Si": 14}, "density_g_per_cm3": 6.308, "youngs_modulus_gpa": 110.717, "mean_coordination": 5.242, "mean_bond_length_angstrom": 1.951, "formation_energy_ev_per_atom": -3.368, "bulk_modulus_gpa": 98.938, "shear_modulus_gpa": 42.146, "failures": [], "structure_from_the_learned_potential": {"cubic_cell_side_angstrom": 10.907, "positions_angstrom": {"Hf": [[2.669, 6.025, 8.218], [8.536, 10.059, 6.495], [7.598, 0.292, 10.145], [7.17, 5.174, 10.423], [3.856, 5.711, 4.779], [5.996, 4.795, 7.278], [6.234, 4.593, 2.883], [5.34, 9.293, 5.55], [10.324, 4.245, 1.773], [2.322, 3.496, 3.182], [5.316, 2.08, 1.228], [6.115, 1.664, 5.319], [10.381, 1.756, 4.916], [2.598, 0.782, 10.607], [8.539, 2.645, 7.73], [6.298, 8.058, 8.92], [2.535, 1.154, 6.554], [10.717, 7.35, 7.119], [5.024, 1.816, 8.581]], "O": [[3.769, 5.29, 0.604], [4.568, 1.85, 6.512], [3.587, 2.675, 10.865], [4.985, 3.69, 8.62], [5.567, 4.655, 4.905], [7.424, 1.47, 1.168], [4.905, 6.14, 2.879], [5.334, 8.928, 3.525], [7.246, 6.257, 6.74], [0.848, 1.252, 10.001], [3.426, 7.75, 1.279], [4.859, 0.201, 1.767], [10.42, 6.673, 8.912], [7.066, 3.184, 6.384], [8.319, 8.235, 2.218], [0.554, 0.247, 3.611], [8.897, 1.324, 3.571], [10.228, 3.35, 6.31], [5.559, 0.98, 10.371], [7.706, 4.195, 8.743], [2.729, 9.775, 10.757], [7.571, 6.3, 3.997], [2.527, 5.726, 2.965], [2.607, 4.251, 4.954], [10.18, 7.875, 0.305], [7.375, 8.501, 5.554], [3.203, 0.852, 8.59], [9.531, 6.871, 5.628], [9.91, 9.066, 7.474], [10.665, 9.156, 2.418], [9.357, 5.281, 0.003], [0.673, 0.753, 6.134], [2.523, 1.662, 4.308], [5.259, 8.414, 7.318], [1.531, 4.046, 1.157], [3.143, 10.017, 6.104], [4.11, 5.67, 6.897], [4.932, 0.283, 4.374], [5.854, 6.041, 9.139], [9.57, 9.9, 4.801], [2.921, 10.099, 3.153], [7.243, 5.948, 1.581], [0.228, 3.199, 3.412], [10.544, 3.308, 8.748], [7.486, 9.738, 8.762], [4.303, 3.383, 2.574], [5.135, 8.681, 10.358], [2.176, 1.346, 1.755], [1.827, 7.742, 7.024], [0.917, 5.33, 7.262], [9.797, 6.01, 2.568], [7.977, 7.11, 9.928], [8.822, 10.146, 0.484], [8.418, 3.691, 2.48], [3.578, 7.745, 5.099], [6.598, 10.816, 6.14], [8.908, 1.148, 6.315], [2.983, 7.401, 9.557], [9.188, 1.364, 9.375], [1.852, 2.888, 7.25], [2.264, 4.577, 9.513], [1.019, 8.755, 4.83], [10.061, 2.722, 0.508], [6.212, 3.87, 0.801], [6.999, 1.453, 8.38], [6.496, 2.384, 3.318]], "Si": [[10.871, 9.633, 3.933], [8.334, 6.668, 2.554], [2.381, 8.627, 5.742], [10.464, 2.179, 9.99], [2.091, 0.573, 3.155], [4.567, 10.252, 3.07], [7.934, 6.955, 5.481], [3.566, 8.4, 10.688], [9.549, 6.768, 10.237], [3.608, 6.278, 1.879], [2.764, 4.139, 0.058], [7.986, 2.116, 2.549], [0.526, 3.751, 7.375], [9.482, 8.946, 1.312]]}}, "structure_relaxed_by_dft": {"cubic_cell_side_angstrom": 10.841, "positions_angstrom": {"Hf": [[2.636, 6.011, 8.183], [8.424, 10.015, 6.552], [7.51, 0.306, 10.055], [7.107, 5.136, 10.377], [3.8, 5.666, 4.758], [5.927, 4.792, 7.205], [6.192, 4.54, 2.9], [5.3, 9.191, 5.527], [10.244, 4.234, 1.78], [2.3, 3.443, 3.164], [5.247, 2.056, 1.212], [6.24, 1.583, 5.346], [10.266, 1.68, 4.832], [2.594, 0.782, 10.49], [8.495, 2.684, 7.665], [6.275, 7.986, 8.859], [2.536, 1.18, 6.467], [10.676, 7.32, 7.071], [4.98, 1.823, 8.483]], "O": [[3.72, 5.262, 0.599], [4.593, 1.851, 6.424], [3.552, 2.671, 10.774], [4.934, 3.7, 8.563], [5.536, 4.664, 4.915], [7.35, 1.496, 1.07], [4.858, 6.072, 2.875], [5.373, 8.79, 3.512], [7.222, 6.266, 6.771], [0.823, 1.254, 9.966], [3.43, 7.729, 1.312], [4.925, 0.139, 1.729], [10.427, 6.633, 8.875], [7.02, 3.239, 6.344], [8.21, 8.214, 2.194], [0.613, 0.233, 3.576], [8.898, 1.229, 3.375], [10.156, 3.28, 6.271], [5.457, 0.953, 10.269], [7.672, 4.177, 8.705], [2.713, 9.721, 10.697], [7.5, 6.271, 4.001], [2.47, 5.675, 2.952], [2.588, 4.174, 4.942], [10.113, 7.852, 0.312], [7.386, 8.472, 5.545], [3.172, 0.843, 8.496], [9.504, 6.806, 5.579], [9.86, 9.022, 7.444], [10.553, 9.101, 2.438], [9.314, 5.254, 0.03], [0.646, 0.779, 6.106], [2.578, 1.614, 4.292], [5.197, 8.279, 7.272], [1.493, 4.005, 1.154], [3.141, 9.976, 6.062], [4.05, 5.657, 6.848], [5.047, 0.237, 4.33], [5.787, 6.008, 9.116], [9.539, 9.986, 4.842], [2.992, 9.998, 3.148], [7.174, 5.909, 1.577], [0.218, 3.14, 3.41], [10.474, 3.323, 8.703], [7.468, 9.677, 8.652], [4.284, 3.362, 2.572], [5.146, 8.654, 10.311], [2.26, 1.338, 1.747], [1.845, 7.727, 7.024], [0.9, 5.314, 7.164], [9.718, 5.998, 2.573], [7.948, 7.06, 9.837], [8.751, 10.118, 0.458], [8.354, 3.673, 2.48], [3.527, 7.698, 5.039], [6.457, 10.668, 6.288], [8.595, 1.211, 6.103], [2.99, 7.348, 9.54], [9.128, 1.345, 9.262], [1.862, 2.885, 7.229], [2.184, 4.552, 9.449], [0.986, 8.698, 4.838], [9.931, 2.708, 0.511], [6.164, 3.828, 0.801], [6.952, 1.471, 8.312], [6.486, 2.333, 3.306]], "Si": [[10.789, 9.598, 3.938], [8.248, 6.651, 2.551], [2.366, 8.591, 5.718], [10.373, 2.176, 9.929], [2.158, 0.531, 3.132], [4.645, 10.132, 3.037], [7.909, 6.913, 5.477], [3.575, 8.364, 10.651], [9.516, 6.729, 10.177], [3.566, 6.241, 1.882], [2.714, 4.116, 0.047], [7.939, 2.085, 2.466], [0.525, 3.734, 7.318], [9.393, 8.921, 1.306]]}}, "run_times": ["melt and quench on the learned potential PET-MAD-S 1.6 (with VASP's single points, to correct its pressure), 6 runs (99 to 102 atoms): 7,219 to 8,177 s each on 4 vCPUs (AMD EPYC).", "r²SCAN+rVV10 relaxation in VASP, 6 runs (99 to 102 atoms): 384 to 1,241 s each on 16 vCPUs (AMD EPYC).", "r²SCAN response to a field in VASP, 4 runs (99 to 102 atoms): 1,380 to 2,204 s each on 16 vCPUs (AMD EPYC).", "r²SCAN+rVV10 force constants in VASP, 4 runs (99 to 102 atoms): 424 to 633 s each on 16 vCPUs (AMD EPYC, Intel Xeon).", "r²SCAN+rVV10 elastic constants in VASP, 5 runs (99 to 102 atoms): 773 to 1,359 s each on 16 vCPUs (AMD EPYC).", "HSE06 levels in VASP, 4 runs (99 to 102 atoms): 130 to 194 s each on 16 vCPUs (AMD EPYC, Intel Xeon).", "r²SCAN optical spectrum in VASP, 4 runs (99 to 102 atoms): 411 to 626 s each on 16 vCPUs (AMD EPYC, Intel Xeon).", "r²SCAN+rVV10 elastic constants in VASP, with no result: 1,247 s on 16 vCPUs (AMD EPYC)."]}